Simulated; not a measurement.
{"formula": "BaLaRuIn2", "space_group": "P4/mmm", "property": "orbital make-up of the electronic states", "method": {"name": "r²SCAN, with Löwdin's projections of the states", "program": "our DFT code", "known_error": "In our tests on 61 crystals, our DFT code and VASP agreed within 0.05 eV on a centre and 1 point on a share nine times in ten, but another choice of orbitals often changes a share by 10 to 60% of itself, and typically moves a centre by 0.1 eV, or by 0.3 for an early metal's d and 0.7 for a metal's p."}, "notes": ["Our DFT code projects the states on free atoms' orbitals, made orthogonal by Löwdin's method, and our own script averages over energy, so counts and shares are approximate.", "A shell's centre is the mean energy of the middle 80% of its filled states, over all its element's atoms, and its marks are the means around their 10% and 90% points. Its count includes its share of the bonds, so a formally empty shell has one too.", "Energies are from the Fermi level, and states are counted down to −12 eV, or −17 for Ba 5p, La 5d, In 5s and In 5p. A shell may have gaps between its marks, so its centre is a mean and needn't be a level. Weight in a distant band can pull a mark far out, and the centre too.", "Densities of states are of both spins, and are converged to about 5%, except beside narrow peaks and in dips. Those at the Fermi level are averaged over about 0.1 eV, so beside a steep edge they take in its tail.", "The rest of the states lies in shells that aren't named, such as most elements' outer s, or in no orbital, as between the atoms. Most metals' empty p shells aren't projected on, so their neighbours' counts and shares take in part of that weight.", "The empty d shell of Ba is projected on for the shares, and not for the counts.", "The d shells of Ba and La are wide enough to take in part of the neighbours' states, so their weight in the filled states and at the Fermi level can be too high.", "The f shell of La is empty in the free atom, so its count is mixed in from other states, and its weight in the filled states and at the Fermi level depends much on the projection.", "These states are calculated without spin–orbit coupling, which would split Ba 5p and In 5p."], "structure": {"cell": {"a": 5.409, "c": 5.171}, "sites": [["Ba", "1a", 0, 0, 0], ["La", "1c", 0.5, 0.5, 0], ["Ru", "1d", 0.5, 0.5, 0.5], ["In", "2e", 0, 0.5, 0.5]], "relaxed_in": "r²SCAN", "starting_structure": "a calculated one from the Alexandria database"}, "values": {"filled_shells": {"Ba 5p": {"electrons_per_atom": 5.9, "centre_eV": -14.46, "lower_mark_eV": -14.7, "upper_mark_eV": -14.4}, "La 5d": {"electrons_per_atom": 2.2, "centre_eV": -2.31, "lower_mark_eV": -5.0, "upper_mark_eV": -0.5}, "La 4f": {"electrons_per_atom": 0.3, "centre_eV": -1.29, "lower_mark_eV": -2.7, "upper_mark_eV": -0.2}, "Ru 4d": {"electrons_per_atom": 7.4, "centre_eV": -2.29, "lower_mark_eV": -3.4, "upper_mark_eV": -0.9}, "In 5s": {"electrons_per_atom": 1.3, "centre_eV": -5.59, "lower_mark_eV": -6.6, "upper_mark_eV": -3.8}, "In 5p": {"electrons_per_atom": 2.3, "centre_eV": -1.85, "lower_mark_eV": -5.0, "upper_mark_eV": -0.3}}, "states_at_the_fermi_level_per_eV_per_atom": 0.76, "mean_states_per_eV_per_atom_in_ranges_from_the_fermi_level": {"−1.5 to 0 eV": 0.65, "−0.3 to 0 eV": 0.78, "0 to 0.3 eV": 0.52, "0 to 1.5 eV": 0.75}, "shares_at_the_fermi_level_percent": {"Ba 5d": 28, "In 5p": 28, "Ru 4d": 24, "La 5d": 7, "La 4f": 4, "In 5s": 1, "the rest": 8}, "states_at_the_fermi_level_per_eV_per_atom_of_its_element": {"Ba 5d": 1.07, "La 5d": 0.26, "La 4f": 0.14, "Ru 4d": 0.92, "In 5s": 0.025, "In 5p": 0.52}}, "ground_state": {"method": "r²SCAN", "program": "our DFT code", "energy_above_hull_meV_per_atom": 79, "magnetic_order": "none"}, "notes_on_the_results": {"notes": ["Within 1.5 eV of the Fermi level the density of states, per eV and atom and averaged over about 0.1 eV, is highest (1.18) at +1.15 eV. Within 1.5 eV of the Fermi level it is lowest (0.32) at +0.30 eV."]}, "run_times": {"this_property": ["Our DFT code, r²SCAN single point with density of states, 2 runs (5 atoms, 7×7×7 k-mesh, 1,872-point k-mesh for the density of states): 35 to 39 s each on 4 vCPUs (AMD EPYC).", "Of these, the runs added for the analysis of the shells (methods run: r²SCAN) used 2.3 vCPU-minutes.", "Of these, the runs added for the analysis of the Fermi level (methods run: r²SCAN) used 2.6 vCPU-minutes.", "A calculation may also rest on runs that weren't added for it."]}}